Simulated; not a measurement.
{"film": "NiSi", "face": "NiSi(010)", "precursor": "Ni(Me-amd)2", "co_reactants": ["Si2Cl6", "H2"], "abbreviations": {"HMe-amd": "N,N'-dimethylacetamidine, C4H10N2", "Me-amd": "N,N'-dimethylacetamidinate, C4H9N2"}, "about": "A calculated cycle of thermal atomic layer deposition (ALD), in growth on one face of the film itself, so it says nothing of nucleation on another material. Its values are calculated, and use a measurement only where they say so. The precursor and the process may never have been tried, and volatility wasn't calculated. * marks an adsorbed species, (g) a gas and (s) a solid. Formulas show which atoms are joined, and no multiple bonds.", "caveat": "In rev-vdW-DF2's tests of this slab with Cl, CO and an adatom, a finer k-mesh than the energies' moved an energy of adsorption by up to 0.01 eV (0.9%), a wider cell (where the site was the same) by 0.05 eV (3.9%), and more held layers by 0.03 eV (2.3%), where the percentages are of those energies' mean size. Large adsorbates in the wide cell also shift the top atoms sideways, by up to 0.5 Å, which those tests don't cover. ", "series": ["Thermal ALD on NiSi(010) with Si2Cl6 and then H2, in which the metal's precursor changes", "Thermal ALD on NiSi(010) from Ni(Me-amd)2, in which the co-reactant changes", "Thermal ALD from Ni(Me-amd)2 and Si2Cl6 and then H2, in which the film or its face changes"], "conditions": "Ni(Me-amd)2 at 10 Pa for 2 s, then Si2Cl6 at 100 Pa for 10 s, then H2 at 100 Pa for 10 s, each followed by 5 s in vacuum.", "method": {"slab": "The slab was cut from the crystal at rev-vdW-DF2's lattice (a = 5.156, b = 3.364, c = 5.600 Å), and is 6.7 Å thick, with its lowest 40% of atoms held and Ni and Si outermost. In rev-vdW-DF2 its surface energy is 16% above that of the lowest face that was tried, (111), at chemical potentials midway between those of the film's equilibria with its two neighbouring solids.", "dft": "Plane-wave PAW DFT in our DFT code. Each adsorbed fragment and each step was calculated alone on a slab about 11 to 14 Å wide. Learned potentials proposed poses and paths, and rev-vdW-DF2 gave the structures and the adsorbates' harmonic vibrations. r²SCAN+rVV10, optB88-vdW and RPBE are single points on those. optB88-vdW is close kin to rev-vdW-DF2, so their agreement shows little. RPBE has no dispersion, and can leave a molecule unbound on those structures, which acts as a false barrier to its landing, so its kinetics means little for bulky precursors.", "network": "The steps were listed by rule: the loss of each ligand, the scissions of small fragments, chosen transfers of H and of ligands, and the ways to volatile products. A step outside that list may be faster. A metal complex or silane that any of our cycles doses is taken only in the pose in which it lands, even where a step makes it on the face. Some have a form that is lower by 0.2 to about 2 eV, so such a step can be far too slow. A larger ligand breaks down only by the one or two routes that a rough search with the learned potential PET-MAD found easiest, and takes H in one order. That choice matters: for one Ru precursor, adding other cycles' carbon fragments cut the growth 7 to 600 times, and the precursor's own deposition thousands of times.", "rates": "Harmonic transition-state theory, on the adsorbates' own modes less a saddle's lowest, with those under 50 cm⁻¹ raised to that, and ideal gases with their full entropy. There's no tunnelling, and equivalent paths count once. Diffusion and a molecule's landing in its adsorbed state are assumed to have no barrier. An atom joins or leaves a solid, with no barrier, as a bare adatom. On a flat face a lone one usually lies well above the solid, so the last ligand may leave more easily at a real step or island. A metal atom can also do so with one of the face's O, as at a kink, and in a further run with one halogen. Either can give etching, which may or may not be real. Where DFT's layers of a compound film's own elements, or of Al or Zn, gather into islands, atoms also pass straight between those and the solids, which can speed etching as well as growth, though a step's values are a lone adatom's. Other atoms first have to leave theirs.", "simulation": "Our own mean-field rate equations, with 15 sites a nm² and nothing fitted to measurements, ran from the clean face for up to 100 cycles. Residues can go on building up for thousands, so even a growth that isn't marked as still changing may later fall, or stop. By-products never return, one with a metal, Si or B but no C or H leaves no faster than its vapour pressure in that functional allows (where it isn't also a reactant, and the calculated solids and 100 Pa of O2 can make it up; RPBE's is often many powers of ten above the others', and can give false etching), and the face keeps its structure. In a cycle, residues stay on top and block the face, and a solid that their chemical potentials favour is only noted. The precursor was also run by itself, on the steps that all its cycles on this face share, and once more with its metal's carbides, nitrides, oxides and phosphides free to grow and one atomic layer of the film within reach. Any carbon of its own can also become graphite, with no barrier, in a third such run, and in no other. In those three its own O, and its N except on a nitride, are crowded as its other fragments are. No other solid has a surface of its own, so the model can miss the growth of an oxide that ends a real window. The cycles ended sooner only where they repeated exactly, or were very slow to integrate. Any others are marked as still changing if their deposit varied by over 5% plus 0.005 atoms a nm² in the last 30, unless they swing. A swing's mean can depend on the time steps. The metal and each calculated compound of the film's two elements can grow, with no barrier to nucleation or to mixing, though a bare metal atom reaches a compound only through its pure solid, and one atomic layer of the earlier film can react in each cycle, or in the whole of a reactant's run by itself. Many windows rest on that depth. Si or B that nothing takes up stays adsorbed, so its dose limits itself by assumption. Bare foreign adatoms that are under 1e-20 a site name no solid, unless the face also holds islands of them, or bare carbon chains.", "crowding": "A fragment's binding weakens as in DFT's layers of it, or of one with the same two or more atoms other than H, and steeply beyond the densest, which a small cell can make too sharp for a large ligand. Any other, and NH3, is raised by the layer's spreading pressure times its van der Waals footprint, and if it's volatile by at most its binding. Any attraction in DFT's layers is left out, unless single atoms gather into islands. A gas with a calculated vapour pressure counts as volatile above 1e-4 Pa, a sharp switch that can itself start or stop the growth. Only this cycle's own layers lend their curves, so another cycle on this face may crowd the same fragment differently. A molecule that may lie on top of the layer takes almost no room, so one that evaporates slowly can pile up past a layer. A metal complex's saddle is raised as its reactants are, and any other by the mean of its two sides. There are no hydrogen bonds between unlike species, so NH3 and H2O are hindered too much. In 5678 of our rev-vdW-DF2 calculations of a fragment or a saddle in a layer of another, made after this rule was chosen, the mean rise was 0.52 eV, and 0.80 eV by this rule, whose mean error was 0.50 eV (77% of the rises' mean size). 40% of those layers were of O, CO, Cl or F, and 75% on pure metals. A full layer can jam, since a step's products need their whole size in it, which can give a false lack of growth. Growth can be very sensitive to those sizes: making one residue 7% smaller cut one cycle's a hundredfold, and giving fragments that differ only in H their own sizes, in place of one, moved some onsets by over 200 K, in several functionals alike. The model also assumes that H crowds only H, that bare metal atoms crowd only each other, that a co-reactant's own O, N, halogen, Si, B, Al or Zn species crowd only each other (but for O beside a halide or oxide precursor), and that all the rest crowd each other. In DFT's layers those groups do crowd each other. The assumption stands in for a real layer's defects and for reactions on top of it, so the groups' amounts can add up to more than a real face holds. One further run has a single group. Where a layer was calculated in two cells, and its lone fragment binds more strongly in the wider one than in the narrower, that gain is left out, as is any smaller repulsion."}, "checks_against_measurements": ["This model missed our pass mark against published processes (70% of each outcome right, and temperatures within 50 K, better than guessing their median and 75% in order). So did an earlier version, whose cases guided its changes. It ran at its own doses, on flat faces, and is fitted to no case, but wasn't built blind to any. Growth counted, self-limited or not, at any temperature that the paper tried, unless one foreign solid stayed favoured. The figures are rev-vdW-DF2's. Its new cases are too few for a pass. Of 6 processes that grew the metal, it grew it in 3, but all of those are just old cases with one more dose. In 6 that grew an oxide or a nitride, it grew no metal, but nothing else either. For 7 precursors, its temperatures of decomposition were a mean 219 K from the published ones (42% of the absolute temperature; +162 K with its sign), or 120 K (23%; +40 K) if their carbon can become graphite, against 85 K for guessing their median. Many of the published ones are only upper bounds, and one is disputed. On the old cases, which are no test of the changes, it grew the metal in 19 of the 24 that did (RPBE in 4, and rev-vdW-DF2 in 2 if every adsorbate crowds every other), and wrongly in 3 of the 11 that didn't. It was off by 78 K (16%; +58 K) in 18 lowest reported temperatures of growth, against 47 K for guessing, and by 267 K (50%; +255 K) in 8 of decomposition, or 126 K (24%; +37 K) with graphite, against 86 K. Temperatures outside 50 to 650 °C count as those ends, and without graphite 9 of the 15 precursors didn't decompose below 650 °C. Most of the processes that grew the metal burn the ligands of Ru, Rh or Ir, and none confirms the model's growth from a chloride, or of a silicide or an aluminide.", "The model also missed our pass mark on published processes for Co, Cu, Ni, Pt, W and four nitrides, with no silicide or aluminide among them. They were listed beforehand, but the model was then changed after runs on closely related cycles, and a few weren't calculated. In rev-vdW-DF2 it grew the metal in 13 of 15 that did (7 if every adsorbate crowds every other, and 4 in RPBE), though two of those were only a Cu precursor's own decomposition. The count stayed at 13 until more of nitrogen's steps were added, which made it 14, but that came after these results had been seen, so the gain is no test. It grew the metal in just 2 of 12 more that had been set aside as poorer tests. It grew a conducting nitride in 2 of 10 that did, and only from 450 °C. Of 28 that gave an oxide, another nitride or nothing, it wrongly grew the conductor in 11 (4 with that crowding), and nothing in 14. With O₂ or O₃ as the only co-reactant, all 12 processes of Co, Cu, Ni and W really gave oxides, but it gave the metal in 7. It was off by a mean 122 K (23% of the absolute temperature; +89 K with its sign) in 11 lowest reported temperatures of growth, most of all on the nitrides, against 79 K for guessing their median. In 11 temperatures of decomposition, many only bounds and none on Cu or Ni, it was off by 264 K (51%; +264 K), or 135 K (26%; +84 K) with graphite, against 66 K. Those figures count as 650 °C the 2 that didn't grow below that, and the 7 that didn't decompose (1 with graphite).", "Against the tabulated enthalpies of 26 whole reactions of 12 precursors (halides, carbonyls and RuO₄), for each molecule of precursor, the mean absolute error was 1.57 eV (47% of the mean size) in rev-vdW-DF2, 1.59 (47%) in r²SCAN+rVV10, 1.94 (57%) in optB88-vdW and 1.76 (52%) in RPBE. Every one was too far uphill in every method, so the methods' spread doesn't show this error. VASP repeated three of them in all but RPBE, and was a further 0.05 to 0.36 eV uphill (2% to 13% of the error). In rev-vdW-DF2, 93 differences between them of over 0.3 eV (5.1 on average) were 15% off, and 95% had the right sign. So rev-vdW-DF2 missed our pass mark (0.5 eV and 15%). For 3 that burn two precursors' ligands, the mean absolute error was 5.53 eV (8.9% of the mean size) in rev-vdW-DF2, 4.46 (7.1%) in r²SCAN+rVV10, 5.67 (9.1%) in optB88-vdW and 4.88 (7.8%) in RPBE. So rev-vdW-DF2 missed our pass mark (the same).", "Against 15 barriers of small molecules on Ru, Rh, Ir and NiAl, derived from measurements (three are those of functionals that match molecular beams, one of them RPBE), the mean absolute error was 0.41 eV (46% of the mean size) in rev-vdW-DF2, 0.50 (55%) in r²SCAN+rVV10, 0.35 (39%) in optB88-vdW and 0.16 (18%) in RPBE. On average rev-vdW-DF2 put the 7 from the gas 0.56 eV (77%) too low, the 5 splittings on the surface 0.29 eV (31%) too low and the 3 recombinations 0.28 eV (22%) too high. In rev-vdW-DF2, 29 differences between them of over 0.2 eV (0.87 on average) were 58% off, and 86% had the right sign. So rev-vdW-DF2 missed our pass mark (0.2 eV and 25%, with differences under 50% off and 85% right in sign). RPBE met it. Trends between faces are barely tested. No measured case had a halogen, a precursor or a large ligand, or was on Mo or a silicide.", "Against 9 binding energies of H, O and small molecules on Ru, Rh and Ir, derived from measurements, the mean absolute error was 0.33 eV (29% of the mean size) in rev-vdW-DF2, 0.49 (43%) in r²SCAN+rVV10, 0.33 (29%) in optB88-vdW and 0.29 (25%) in RPBE. In rev-vdW-DF2, all of them were too strong. RPBE's error is mostly that of NH₃ and two alkanes, which it binds too weakly or not at all. In rev-vdW-DF2, 7 differences between them of over 0.2 eV (0.61 on average) were 25% off, and 100% had the right sign. So rev-vdW-DF2 missed our pass mark (0.2 eV and 25%, with differences under 50% off and 85% right in sign). Trends between faces are barely tested. No measured case had a halogen, a precursor or a large ligand, or was on Mo or a compound."], "this_network": {"fragments": 91, "steps": {"with a saddle": 135, "with no saddle on their lowest proposed path": 6, "with an estimated top": 5, "dropped, since a fragment of theirs falls apart by itself": 1}, "layers": 18}, "how_steps_are_given": "Each functional's list is the reaction energy and the barrier (electronic, in eV), and log10 of the rate constant per second at 200, 300 and 400 °C. All are for the bare face, and count from reactants that lie apart, so crowding changes them. A rate is the constant times each reactant's coverage, and a landing's is for one site at its dose's pressure. The bonds and the prefactor are rev-vdW-DF2's, and the prefactor goes with the electronic barrier at 300 °C. The lists of fastest steps rank only scissions, chosen transfers and desorption, and not additions or most other reverse steps, which may be faster.", "cycle": {"simulation": "rev-vdW-DF2's at 175 °C", "outcome": "unlimited growth, off the film's composition, with solid C favoured", "its last cycle's balance for each Ni atom, to two figures, without traces but with side reactions, which an endless supply of gas can make huge": "Ni(Me-amd)2(g) → 0.96 Ni(s) + 2 CH3NC(CH3)NCH2(g) + H2(g)", "doubt": "For its gases to leave at 175 °C, the model's crowding has to weaken their binding: CH3NC(CH3)NCH2's by at least 1.9 eV. On a real face they may stay, or react in another way.", "route": "One closed route along that cycle's net flows, for one unit of Ni. Others run beside it, so its net reaction needn't be the balance. On balance this route takes up no Si2Cl6 and H2.", "net": {"reaction": "Ni(Me-amd)2(g) → Ni(s) + 2 CH3NC(CH3)NCH2(g) + H2(g)", "electronic energy, and free energy at 200, 300 and 400 °C with each gas at 1 bar, in eV": {"rev-vdW-DF2": [1.84, 0.12, -0.17, -0.46], "r²SCAN+rVV10": [2.14, 0.43, 0.13, -0.16], "optB88-vdW": [1.84, 0.13, -0.17, -0.46], "RPBE": [1.48, -0.24, -0.53, -0.83]}, "agreement": "The functionals disagree on the sign at 300 °C, where they differ by up to 0.66 eV, or 264% of its mean size.", "by_other_methods": {"about": "Enthalpy at 298 K, partly from measurement. The gases and the solid's free atoms are in each method, in Gaussians, with rev-vdW-DF2's vibrations. The atoms condense by their elements' measured enthalpies of sublimation (CRC Handbook, 2000), and a compound forms from its elements in rev-vdW-DF2. It has no spin–orbit coupling, whose lowering of a heavy atom would put deposition further downhill. No rate or simulation uses it. Against the tabulated enthalpies of 12 reductions of gaseous halides and oxides by H₂, the mean absolute error was 0.46 eV (20% of the mean size) in ωB97M-V, 0.55 (23%) in ωB97M(2) and 0.35 (15%) in CCSD(T). So ωB97M-V missed our pass mark (0.5 eV and 15%). On the 26 reactions by which the slabs' methods were checked, the mean absolute error was 0.72 eV (21% of the mean size) in ωB97M-V, 0.85 (25%) in ωB97M(2) and 0.32 (9.4%) in CCSD(T). On the 3 that burn ligands, the mean absolute error was 1.68 eV (2.7% of the mean size) in ωB97M-V, 1.68 (2.7%) in ωB97M(2) and 0.32 (2.1%) in CCSD(T) (on the 1 that gave a value). No scored case had Rh or Ir. The double hybrid ωB97M(2) can break down on Ni and Co complexes: it gives 4.0 eV for Ni(CO)4 → Ni + 4 CO, over twice CCSD(T)'s 1.9. No scored case had Co.", "enthalpy_at_25_°C_eV": {"CCSD(T)": 1.85, "ωB97M-V": 1.36, "ωB97M(2)": 2.3}}}, "doses": [{"dose": "Ni(Me-amd)2", "sum": "Ni(Me-amd)2(g) → Ni(s) + 2 CH3NC(CH3)NCH2(g) + H2(g)", "steps": [{"step": "Ni(Me-amd)2(g) → Ni(Me-amd)2*", "rev-vdW-DF2": [-4.97, 0.0, 3.7, 3.7, 3.7], "r²SCAN+rVV10": [-5.52, 0.0, 3.7, 3.7, 3.7], "optB88-vdW": [-4.86, 0.0, 3.7, 3.7, 3.7], "RPBE": [-2.9, 0.0, 3.7, 3.7, 3.7]}, {"step": "Ni(Me-amd)2* → Ni(Me-amd)* + Me-amd*", "note": "Its lowest proposed path had no saddle. Any further barrier is the height of a pose on that path over the lowest one.", "rev-vdW-DF2": [-1.27, 0.0, 13.0, 13.1, 13.1], "r²SCAN+rVV10": [-1.49, 0.0, 13.0, 12.8, 12.7], "optB88-vdW": [-1.31, 0.0, 13.0, 13.1, 13.1], "RPBE": [0.0, 13.0, 13.1, 13.1], "log10_prefactor": 13.1}, {"step": "Ni(Me-amd)* → Ni(CH3NC(CH3)NCH2)* + H*", "times": "2", "rev-vdW-DF2": [-0.53, 1.17, 1.7, 3.6, 4.9], "r²SCAN+rVV10": [-0.65, 1.28, 0.6, 2.7, 4.2], "optB88-vdW": [-0.54, 1.24, 0.9, 3.0, 4.4], "RPBE": [-0.56, 1.35, -0.2, 2.0, 3.6], "bonds_at_the_saddle": "C–H 1.67 Å", "log10_prefactor": 13.9}, {"step": "Ni(CH3NC(CH3)NCH2)* → Ni* + CH3NC(CH3)NCH2*", "times": "2", "note": "Its lowest proposed path had no saddle. Any further barrier is the height of a pose on that path over the lowest one.", "rev-vdW-DF2": [-0.06, 7.8, 8.5, 9.0], "r²SCAN+rVV10": [-0.12, 0.4, 7.5, 8.3, 8.8], "optB88-vdW": [-0.05, 0.36, 8.0, 8.6, 9.1], "RPBE": [0.06, 0.48, 6.7, 7.6, 8.2], "log10_prefactor": 11.8}, {"step": "Ni* + Me-amd* → Ni(Me-amd)*", "rev-vdW-DF2": [0.24, 5.3, 6.7, 7.6], "r²SCAN+rVV10": [0.26, 0.9, 3.5, 5.2, 6.4], "optB88-vdW": [0.26, 5.4, 6.8, 7.7], "RPBE": [0.3, 0.69, 5.9, 7.1, 8.0], "bonds_at_the_saddle": "Ni–N 3.67 Å", "log10_prefactor": 13.1}, {"step": "CH3NC(CH3)NCH2* → CH3NC(CH3)NCH2(g)", "times": "2", "rev-vdW-DF2": [3.85, 3.85, -20.0, -13.1, -8.2], "r²SCAN+rVV10": [4.38, 4.38, -25.7, -17.7, -12.2], "optB88-vdW": [3.83, 3.83, -19.9, -13.0, -8.1], "RPBE": [2.4, 2.4, -4.6, -0.4, 2.6], "log10_prefactor": 20.8}, {"step": "2 H* → H2*", "rev-vdW-DF2": [0.8, 1.15, 1.7, 3.8, 5.2], "r²SCAN+rVV10": [1.01, 1.35, -0.4, 2.0, 3.7], "optB88-vdW": [0.84, 1.24, 0.8, 3.0, 4.6], "RPBE": [0.77, 1.17, 1.5, 3.6, 5.1], "bonds_at_the_saddle": "H–H 1.38 Å", "log10_prefactor": 13.9}, {"step": "H2* → H2(g)", "rev-vdW-DF2": [0.1, 0.1, 13.0, 13.1, 13.1], "r²SCAN+rVV10": [0.2, 0.2, 13.0, 13.1, 13.1], "optB88-vdW": [0.05, 0.05, 13.0, 13.1, 13.1], "RPBE": [-0.11, 0.0, 13.0, 13.1, 13.1], "log10_prefactor": 13.9}, {"step": "Ni* → Ni(s)", "reaction_energy_eV": {"rev-vdW-DF2": 0.43, "r²SCAN+rVV10": 0.46, "optB88-vdW": 0.39, "RPBE": 0.47}}]}]}, "competing_reactions": {"fastest_steps_of_each_reactant_and_ligand": {"Ni(Me-amd)2*": [{"step": "Ni(Me-amd)2* → Ni(Me-amd)* + Me-amd*", "values": "as above"}, {"step": "Ni(Me-amd)2* + H* → Ni(Me-amd)* + HMe-amd*", "note": "Its top isn't a converged saddle, but is held where a learned potential's was.", "rev-vdW-DF2": [-0.8, 0.8, 5.3, 6.8, 7.7], "r²SCAN+rVV10": [-0.9, 0.96, 3.6, 5.3, 6.5], "optB88-vdW": [-0.8, 0.9, 4.2, 5.8, 7.0], "RPBE": [0.82, 5.1, 6.6, 7.6], "log10_prefactor": 13.8}, {"step": "Ni(Me-amd)2* → Ni(CH3NC(CH3)NCH2)(Me-amd)* + H*", "rev-vdW-DF2": [-0.35, 1.05, 3.6, 5.3, 6.5], "r²SCAN+rVV10": [-0.44, 1.19, 2.1, 4.1, 5.5], "optB88-vdW": [-0.42, 0.99, 4.2, 5.8, 6.9], "RPBE": [1.11, 3.0, 4.8, 6.1], "bonds_at_the_saddle": "C–H 2.10 Å", "log10_prefactor": 14.5}, {"step": "Ni(Me-amd)2* → Ni(Me-amd)2(g)", "rev-vdW-DF2": [4.97, 4.97, -30.0, -21.0, -14.7], "r²SCAN+rVV10": [5.52, 5.52, -35.8, -25.8, -18.8], "optB88-vdW": [4.86, 4.86, -28.9, -20.1, -13.9], "RPBE": [2.9, 2.9, -8.0, -2.8, 0.8], "log10_prefactor": 22.7}], "Si2Cl6*": [{"step": "Si2Cl6* → Si2Cl6(g)", "rev-vdW-DF2": [0.54, 0.54, 11.9, 12.7, 13.1], "r²SCAN+rVV10": [0.64, 0.64, 10.8, 11.8, 12.5], "optB88-vdW": [0.71, 0.71, 10.1, 11.2, 12.0], "RPBE": [-0.53, 0.0, 13.0, 13.1, 13.1], "log10_prefactor": 17.5}, {"step": "Si2Cl6* → 2 SiCl3*", "note": "Its top is the highest of several saddles.", "rev-vdW-DF2": [-1.65, 0.27, 9.5, 10.0, 10.3], "r²SCAN+rVV10": [-1.9, 0.24, 9.8, 10.2, 10.5], "optB88-vdW": [-1.55, 0.35, 8.6, 9.3, 9.7], "RPBE": [-1.12, 0.84, 3.4, 5.0, 6.1], "bonds_at_the_saddle": "Si–Si 2.36 Å", "log10_prefactor": 12.4}, {"step": "Si2Cl6* → SiCl2SiCl3* + Cl*", "note": "Its top is the highest of several saddles.", "rev-vdW-DF2": [-1.47, 0.27, 9.5, 10.0, 10.3], "r²SCAN+rVV10": [-1.72, 0.25, 9.7, 10.2, 10.5], "optB88-vdW": [-1.34, 0.35, 8.6, 9.3, 9.7], "RPBE": [-0.75, 0.83, 3.5, 5.1, 6.1], "bonds_at_the_saddle": "Si–Cl 2.12 Å", "log10_prefactor": 12.4}], "H2*": [{"step": "H2* → H2(g)", "values": "as above"}, {"step": "H2* → 2 H*", "rev-vdW-DF2": [-0.8, 0.35, 9.9, 10.4, 10.8], "r²SCAN+rVV10": [-1.01, 0.33, 10.0, 10.5, 10.8], "optB88-vdW": [-0.84, 0.4, 9.4, 10.0, 10.4], "RPBE": [-0.77, 0.39, 9.4, 10.0, 10.4], "bonds_at_the_saddle": "H–H 1.38 Å", "log10_prefactor": 13.5}], "Me-amd*": [{"step": "Me-amd* → CH3NC(CH3)NCH2* + H*", "rev-vdW-DF2": [-0.35, 1.18, 1.9, 3.7, 5.1], "r²SCAN+rVV10": [-0.51, 1.19, 1.8, 3.6, 5.0], "optB88-vdW": [-0.34, 1.22, 1.5, 3.4, 4.8], "RPBE": [-0.2, 1.48, -1.4, 1.1, 2.8], "bonds_at_the_saddle": "C–H 1.64 Å", "log10_prefactor": 14.1}]}, "the_precursor_alone": {"about": "One dose and purge of the precursor on the clean face at 400 °C, in rev-vdW-DF2's simulation.", "gases_given_off_less_taken_up_per_nm2": {"CH3NC(CH3)NCH2(g)": 16000, "Ni(Me-amd)2(g)": -8200, "H2(g)": 8000, "HMe-amd(g)": 260, "CH3CN(g)": 3.2, "CH3CHNCH3(g)": 2.1, "NH3(g)": 1.9}, "left_on_each_nm2": {"Ni*": 7.0, "N*": 3.2, "C2*": 1.1, "C*": 0.58, "CH*": 0.11}, "one_of_its_routes": "Ni(Me-amd)2(g) → Ni(s) + 2 CH3NC(CH3)NCH2(g) + H2(g)", "steps": [{"step": "Ni(Me-amd)2(g) → Ni(Me-amd)2*", "values": "as above"}, {"step": "Ni(Me-amd)2* → Ni(Me-amd)* + Me-amd*", "values": "as above"}, {"step": "Ni(Me-amd)* → Ni(CH3NC(CH3)NCH2)* + H*", "times": "2", "values": "as above"}, {"step": "Ni(CH3NC(CH3)NCH2)* → Ni* + CH3NC(CH3)NCH2*", "times": "2", "values": "as above"}, {"step": "Ni* + Me-amd* → Ni(Me-amd)*", "values": "as above"}, {"step": "CH3NC(CH3)NCH2* → CH3NC(CH3)NCH2(g)", "times": "2", "values": "as above"}, {"step": "2 H* → H2*", "values": "as above"}, {"step": "H2* → H2(g)", "values": "as above"}, {"step": "Ni* → Ni(s)", "values": "as above"}]}, "by_thermodynamics": {"about": "Each reactant's most favourable overall reaction by itself or with the film, whatever its rate, among the calculated solids and this network's gases, by rev-vdW-DF2's free energy at 300 °C.", "Ni(Me-amd)2": {"reaction": "23 NiSi(s) + Ni(Me-amd)2(g) → 12 Ni2Si(s) + Si3N4(s) + 8 SiC(s) + 9 H2(g)", "electronic energy, and free energy at 200, 300 and 400 °C with each gas at 1 bar, in eV": {"rev-vdW-DF2": [-8.22, -13.68, -14.43, -15.18], "r²SCAN+rVV10": [-9.9, -15.35, -16.11, -16.86], "optB88-vdW": [-9.29, -14.75, -15.51, -16.26], "RPBE": [-4.71, -10.17, -10.93, -11.68]}, "agreement": "The functionals agree on the sign at 300 °C, where they differ by up to 5.18 eV, or 36% of its mean size."}, "Si2Cl6": {"reaction": "1/2 NiSi(s) + Si2Cl6(g) → 1/2 NiSi2(s) + 3/2 SiCl4(g)", "electronic energy, and free energy at 200, 300 and 400 °C with each gas at 1 bar, in eV": {"rev-vdW-DF2": [-0.1, -0.42, -0.46], "r²SCAN+rVV10": [-0.48, -0.53, -0.57], "optB88-vdW": [-0.01, -0.28, -0.33, -0.38], "RPBE": [-0.12, -0.39, -0.44, -0.49]}}, "H2": "none"}, "decomposition_in_the_gas": {"method": "Single points in Gaussian bases in our DFT code, on PBE0-D3(BJ) structures, for the single steps that a search with the learned potential OrbMol-v2 found likeliest. Saddles have transition-state theory's rates, and bonds that break without one a ceiling, from rejoining at every collision. The rates are for 10 Pa of the vapour in 100 Pa of N2, and are forward ones alone, so less is lost where the products rejoin. Surfaces, chains and routes of several steps aren't counted, and can be far faster. Against 5 measured rates of silanes' and aluminium alkyls' eliminations at high pressure, the rates were off by a mean factor of 18.1 in ωB97M-V, 19.8 in PBE0-D3(BJ) and 86.0 in r²SCAN-D4. As free-energy barriers, in ωB97M-V, 8 differences between them of over 0.2 eV (0.68 on average) were 29% off, and 100% had the right sign. So ωB97M-V missed our pass mark (tenfold, with differences under 50% off and 85% right in sign). No transition metal's rate was checked, nor the slowing at low pressure. These rates aren't in the simulation.", "Ni(Me-amd)2": {"fastest_at_400_°C": "Ni(Me-amd)2 → NiH(Me-amd) + CH3NC(CH3)NCH2", "doubts": ["Some of these results are doubtful; see the notes after them."], "log10 of a ceiling on the calculated channels' forward rate per second at 200, 300 and 400 °C": {"ωB97M-V": [-7.4, -2.3, 1.3], "PBE0-D3(BJ)": [-8.8, -3.4, 0.4], "r²SCAN-D4": [-7.5, -3.5, -0.3], "ωB97M(2)": [-10.5, -4.7, -1.8], "CCSD(T)": [-9.3, -5.1, -1.8]}, "notes_on_the_results": {"doubts": ["The fastest channel, Ni(Me-amd)2 → NiH(Me-amd) + CH3NC(CH3)NCH2, needs a change of spin, so its real rate may be lower by many powers of ten.", "ωB97M-V's energy of Ni(Me-amd)2 → NiH(Me-amd) + CH3NC(CH3)NCH2 is 43 kJ/mol below CCSD(T)'s 326 (both electronic), so the main value is unsure.", "The energy of Ni(Me-amd)2 → NiH(Me-amd) + CH3NC(CH3)NCH2 by ωB97M(2) lies 43 kJ/mol outside the other functionals' 283 to 305 (all electronic). Either side may be wrong."]}}, "Si2Cl6": {"fastest_at_400_°C": "Si2Cl6 → SiCl4 + SiCl2", "log10 of the calculated channels' forward rate per second at 200, 300 and 400 °C": {"ωB97M-V": [-7.2, -3.5, -1.0], "PBE0-D3(BJ)": [-7.7, -3.9, -1.3], "r²SCAN-D4": [-7.7, -4.0, -1.3], "ωB97M(2)": [-8.3, -4.4, -1.7], "CCSD(T)": [-8.8, -4.8, -2.1]}}, "H2": {"fastest_at_400_°C": "H2 → 2 H", "log10 of a ceiling on the calculated channels' forward rate per second at 200, 300 and 400 °C": {"ωB97M-V": [-39.8, -31.6, -25.8], "PBE0-D3(BJ)": [-38.0, -30.1, -24.5], "r²SCAN-D4": [-39.4, -31.3, -25.6], "ωB97M(2)": [-39.8, -31.6, -25.8], "CCSD(T)": [-40.2, -31.9, -26.1]}}}}, "simulated_growth": {"about": "Simulated every 25 °C. Growth is the metal's atoms a nm² in the last cycle, and counts from 0.15. It's unlimited, as in chemical vapour deposition, if it's over 30 or if a dose of the precursor by itself still deposits over a quarter as much after 200 to 1,900 s of it, on the shared steps, which lack any traps or routes that this cycle's add. That deposit may then still be changing, by tenfold or more. What one reactant deposits otherwise is named at about that share, and etching is a net loss of the metal. Such rates assume an endless supply of gas. Self-limited growth needn't be saturated, since the cycle may clear the residues that stop a reactant by itself. A window is where growth is self-limited, the metal's share of the deposit is within 9 at.% of the film's, the precursor doesn't go on depositing with its residues, and no foreign solid is named. One is named only if it's favoured at the end of every dose (in unlimited growth, of the precursor's), among the elements and the incomplete set of compounds, nearly all binary, that were calculated. The face also has to hold over one atom a nm² of each of its foreign elements, even if only in whole ligands, so a solid may be favoured within a window too. Of several, the one that gains most for each of its atoms is named, though another may be more stable. All four functionals put every checked deposition from a halide, a carbonyl or RuO4 too far uphill, by about half of its enthalpy's mean size, so a lack of growth, or etching, may be false even where they agree.", "doubt": "Any metal from the precursor by itself grows at this compound face's rates, though it would soon cover the face, so such growth may be false. As the precursor lands, a ligand already lets go of much of its hold on the metal, so its binding includes that, and its first barriers aren't those of the whole molecule. Whether a search finds such a form is partly chance, and can make similar precursors' binding differ by over 2 eV. The precursor's carbon has no sink in the model's main runs, so any that stays shuts the face, and limits the growth by assumption. A lack of deposition by the precursor alone, or a window's upper end, is therefore no sign that it's stable. In the other limit, if its carbon can also become graphite with no barrier, which may be too easy, the precursor alone first goes on depositing at 175 °C in rev-vdW-DF2. Only bare C atoms and chains become graphite, so any other fragments can jam the face, and delay that by over 100 K. Near or below the simulated amounts of Ni*, DFT's layers rebuild the face or react, so their saturation is unsure, and a real face may go on reacting.", "rev-vdW-DF2": {"outcomes": {"50 to 100 °C": "no growth of NiSi, with solid Si3N4 favoured", "125 to 150 °C": "no growth of NiSi, with solid C favoured", "175 to 550 °C": "unlimited growth, off the film's composition, with solid C favoured", "575 to 650 °C": "unlimited growth, off the film's composition"}, "°C": [100, 150, 200, 250, 300, 350, 400], "Ni in a cycle": [0.0055, 0.13, 2.9, 39, 290, 1600, 7900], "Si in a cycle": [0, 0, 0.029, 0, 0.015, 0.13, 0.68], "Ni from the precursor alone, with no sink for its carbon": [0, 0.13, 3.0, 39, 320, 1700, 7400], "Ni from the precursor alone, if its residues can form solids, and its carbon graphite, with no barrier": [0, 0.13, 3.0, 39, 310, 1000, 7200], "earlier_cycles_that_did_grow_where_the_last_doesn't,_if_ten_or_more": {"125 °C": 13, "150 °C": 12}, "C left in broken ligands by its first dose": [22, 25, 25, 24, 15, 9.8, 3.0], "at_150_°C_where_the_cycles_give_no_growth": {"left_on_each_nm2": {"Ni*": 7.0, "Ni(CH3NC(CH3)NCH2)*": 2.9, "SiN(C(CH3)(NCH3))(CH3)*": 2.9, "H*": 0.62}, "most_limiting_step": "CH3NC(CH3)NCH2* → CH3NC(CH3)NCH2(g), in the dose and purge of Ni(Me-amd)2. Its barrier on the bare face is 3.85 eV. Made ten times faster both ways, it raises the growth a few cycles later from 0.13 to 0.42, the most of 5 tried that pile up no residue. Over the last 20 of 200 more cycles the mean growth is 0.42 with that haste, and 0.13 without."}}, "r²SCAN+rVV10": {"outcomes": {"50 to 125 °C": "no growth of NiSi, with solid Si3N4 favoured", "150 to 175 °C": "no growth of NiSi, with solid C favoured", "200 to 450 °C": "unlimited growth, off the film's composition, with solid C favoured", "475 to 650 °C": "unlimited growth, off the film's composition, with solid Si3N4 favoured"}, "°C": [100, 150, 200, 250, 300, 350, 400], "Ni in a cycle": [0, 0.0071, 0.2, 3.2, 200, 1000], "Si in a cycle": [0, 0, 0, 0.03, 0, 0.017, 0.13], "Ni from the precursor alone, with no sink for its carbon": [0, 0.03, 3.2, 30, 130, 330], "Ni from the precursor alone, if its residues can form solids, and its carbon graphite, with no barrier": [0, 0.03, 3.3, 30, 100, 200], "still_changing_in_the_last_cycle": "150 °C", "earlier_cycles_that_did_grow_where_the_last_doesn't,_if_ten_or_more": {"175 °C": 10}, "C left in broken ligands by its first dose": [24, 25, 25, 25, 24, 18, 4.3], "at_175_°C_where_the_cycles_give_no_growth": {"left_on_each_nm2": {"Ni*": 6.9, "H*": 4.9, "SiN(C(CH3)(NCH3))(CH3)*": 3.2, "Ni(CH3NC(CH3)NCH2)*": 2.9}, "most_limiting_step": "CH3NC(CH3)NCH2* → CH3NC(CH3)NCH2(g), in the dose and purge of Ni(Me-amd)2. Its barrier on the bare face is 4.38 eV. Made ten times faster both ways, it raises the growth a few cycles later from 0.044 to 0.13, the most of 5 tried that pile up no residue. Over the last 20 of 200 more cycles the mean growth is 0.13 with that haste, and 0.044 without."}}, "optB88-vdW": {"outcomes": {"50 to 75 °C": "no growth of NiSi, with solid Si3N4 favoured", "100 to 150 °C": "no growth of NiSi, with solid C favoured", "175 to 400 °C": "unlimited growth, off the film's composition, with solid C favoured", "425 to 650 °C": "unlimited growth, off the film's composition, with solid Si3N4 favoured"}, "°C": [100, 150, 200, 250, 300, 350, 400], "Ni in a cycle": [0, 0.064, 1.3, 13, 47, 390], "Si in a cycle": [0, 0.011, 0, 0, 0.014, 0.11, 0.59], "Ni from the precursor alone, with no sink for its carbon": [0.025, 0.069, 1.3, 16, 48, 140, 780], "Ni from the precursor alone, if its residues can form solids, and its carbon graphite, with no barrier": [0.025, 0.069, 1.3, 15, 48, 120, 680], "earlier_cycles_that_did_grow_where_the_last_doesn't,_if_ten_or_more": {"125 °C": 11}, "C left in broken ligands by its first dose": [18, 25, 25, 23, 12, 2.1, 0.51], "at_150_°C_where_the_cycles_give_no_growth": {"left_on_each_nm2": {"Ni*": 7.0, "H*": 3.4, "Ni(CH3NC(CH3)NCH2)*": 2.9, "SiN(C(CH3)(NCH3))(CH3)*": 2.4}, "most_limiting_step": "CH3NC(CH3)NCH2* → CH3NC(CH3)NCH2(g), in the dose and purge of Ni(Me-amd)2. Its barrier on the bare face is 3.83 eV. Made ten times faster both ways, it raises the growth a few cycles later from 0.064 to 0.2, the most of 8 tried that pile up no residue. Over the last 20 of 200 more cycles the mean growth is 0.24 with that haste, and 0.064 without."}}, "RPBE": {"outcomes": {"50 to 125 °C": "no growth of NiSi", "150 to 625 °C": "unlimited growth, off the film's composition, with solid C favoured", "650 °C": "unlimited growth, off the film's composition"}, "°C": [100, 150, 200, 250, 300, 350, 400], "Ni in a cycle": [0.048, 0.44, 2.7], "Si in a cycle": [0, 0, 0, 0, 0, 0, 0], "Ni from the precursor alone, with no sink for its carbon": [0, 0.17, 2.8], "Ni from the precursor alone, if its residues can form solids, and its carbon graphite, with no barrier": [0, 0.17, 2.8], "still_changing_in_the_last_cycle": "100 °C", "earlier_cycles_that_did_grow_where_the_last_doesn't,_if_ten_or_more": {"100 °C": 40, "125 °C": 34}, "C left in broken ligands by its first dose": [13, 13, 13, 12, 11, 6.7, 0.24], "at_125_°C_where_the_cycles_give_no_growth": {"left_on_each_nm2": {"Ni*": 7.0, "Ni(CH3NC(CH3)NCH2)*": 2.1, "H*": 1.5, "Ni(Me-amd)*": 0.72}, "most_limiting_step": "Ni(Me-amd)* + H* → Ni* + HMe-amd*, in the dose and purge of Ni(Me-amd)2. Its barrier on the bare face is 1.10 eV. Made ten times faster both ways, it raises the growth a few cycles later from 0.14 to 0.54, the most of 6 tried that pile up no residue. Over the last 20 of 200 more cycles the mean growth is 0.54 with that haste, and 0.14 without. It makes a bare adatom, which real growth may not need."}}, "rev-vdW-DF2, if every adsorbate crowds every other": {"50 to 125 °C": "no growth of NiSi, with solid Si3N4 favoured", "150 °C": "no growth of NiSi, with solid C favoured", "175 °C": "no growth of NiSi, with solid Si3N4 favoured", "200 to 650 °C": "unlimited growth, off the film's composition, with solid C favoured"}, "rev-vdW-DF2, if a metal atom can join or leave the film with one halogen, as at a kink": {"50 to 100 °C": "no growth of NiSi, with solid Si3N4 favoured", "125 to 150 °C": "no growth of NiSi, with solid C favoured", "175 to 550 °C": "unlimited growth, off the film's composition, with solid C favoured", "575 to 650 °C": "unlimited growth, off the film's composition"}}, "one_simulated_cycle": {"about": "Cycle 100 of rev-vdW-DF2's simulation at 175 °C, on each nm². Only the largest amounts are given.", "doses": [{"dose": "Ni(Me-amd)2", "gases_given_off_less_taken_up": {"CH3NC(CH3)NCH2(g)": 1.3, "H2(g)": 0.68, "Ni(Me-amd)2(g)": -0.67}, "left_after_its_purge": {"Ni*": 7.0, "Ni(CH3NC(CH3)NCH2)*": 2.9, "SiN(C(CH3)(NCH3))(CH3)*": 2.6, "NiCl*": 0.97, "H*": 0.11}, "change_in_solids": {"Ni(s)": 0.66}}, {"dose": "Si2Cl6", "gases_given_off_less_taken_up": {"H2(g)": 0.04}, "left_after_its_purge": {"Ni*": 7.0, "Ni(CH3NC(CH3)NCH2)*": 2.9, "SiN(C(CH3)(NCH3))(CH3)*": 2.6, "NiCl*": 0.98}, "change_in_solids": {"Ni(s)": -0.027}}, {"dose": "H2", "gases_given_off_less_taken_up": {"H2(g)": -0.048}, "left_after_its_purge": {"Ni*": 7.0, "Ni(CH3NC(CH3)NCH2)*": 2.9, "SiN(C(CH3)(NCH3))(CH3)*": 2.6, "NiCl*": 0.98, "H*": 0.13}, "change_in_solids": {}}], "atoms_still_piling_up_in_each_cycle": {"Cl": 0.0095, "Ni": 0.0095}}, "simulated_window_up_to_400_°C": {"rev-vdW-DF2": "none", "r²SCAN+rVV10": "none", "optB88-vdW": "none", "RPBE": "none", "agreement": "No functional has one.", "rev-vdW-DF2, if every adsorbate crowds every other": "none", "rev-vdW-DF2, if a metal atom can join or leave the film with one halogen, as at a kink": "none"}}